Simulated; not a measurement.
{"formula": "Fe2F5·2H2O", "space_group": "C2/c", "property": "altermagnetism and spin splitting", "method": {"name": "r²SCAN+U (U = 2.5 eV on Fe)", "program": "dft", "known_error": "Its classing of a given order agreed with a second analysis for all 137 antiferromagnets in our tests, and r²SCAN overstated the largest splitting by 40% in the one metal that we set against photoemission (Yang et al., arXiv:2405.12575)."}, "notes": ["These values belong to the calculated collinear order, which may well not be the real one, and another order would have others.", "A mean splitting is over a k-mesh with points where symmetry allows no splitting, which in our tests made it typically 5% too low, and can hide most of a small one.", "The remaining notes are on the crystal's structure and ground state.", "In our tests on five chlorides and bromides, the gap in r²SCAN with a U was up to 1.5 eV too narrow. We have tested no fluoride, whose gap may be several eV too narrow.", "r²SCAN+U can choose the wrong magnetic order, or give one to a crystal that really has none.", "With a U, an order of the d orbitals can distort a crystal far more than it really does."], "caution": "The crystal's structure or ground state is in some doubt; see the notes after the results.", "structure": {"cell": {"a": 13.242, "b": 6.562, "c": 7.48, "beta": 123.98}, "sites": [["Fe", "4a", 0, 0, 0], ["Fe", "4c", 0.25, 0.25, 0], ["O", "8f", 0.1875, 0.4478, 0.438], ["H", "8f", 0.1608, 0.3716, 0.3077], ["H", "8f", 0.1654, 0.3664, 0.5198], ["F", "4e", 0, 0.0842, 0.25], ["F", "8f", 0.124, 0.2021, 0.669], ["F", "8f", 0.1256, 0.1996, 0.0774]], "relaxed_in": "r²SCAN+U (U = 2.5 eV on Fe)", "starting_structure": "a measured one from the Crystallography Open Database"}, "values": {"is_altermagnet": true, "largest_spin_moment_within_a_sphere_μB": 4.08, "wave_type": "d", "mean_splitting_in_the_top_1_eV_of_filled_states_eV": 0.017, "mean_splitting_in_the_bottom_1_eV_of_empty_states_eV": 0.007, "largest_splitting_in_those_filled_states_eV": 0.048, "is_clearly_below_other_sorts_of_order": false, "best_other_order_less_best_altermagnet_meV_per_magnetic_atom": 0.3}, "measured": ["Measured on Fe2F5(H2O)2 (phase not stated): ordered moment 4.9 μB (for Fe, 4.2 K, Fe3+, neutron powder diffraction).", "Measured on Fe2F5(H2O)2 (phase not stated): ordered moment 2.8 μB (for Fe, 30 K, Fe3+, neutron powder diffraction)."], "ground_state": {"method": "r²SCAN+U", "program": "dft", "energy_above_hull_meV_per_atom": 1, "magnetic_order": "antiferromagnetic", "kind_of_order_is_decided_in_this_method": false}, "notes_on_the_results": {"notes": ["In the calculated order, spins are opposed in all of the Fe1–Fe2 pairs at 3.69 Å and in none at 3.71 Å. An element's sites are numbered as they come in the structure. The real crystal's pattern can be another.", "It is an altermagnet, of d-wave type. No translation or inversion takes one spin's atoms to the other's, but a twofold rotation does. So the two spins' bands are split, with a sign that changes across two surfaces through Γ. Of the orders that were searched, the best that isn't an altermagnet lies within 1 meV per Fe of it, which is too close to rank. An order that alternates from cell to cell is no altermagnet. For each of the 5 distinct ways to double the cell, the one that is most like this order was also run, with no atom moved from this order's own relaxed structure. The lowest of those, which alternates across the (110) planes, lies 1.5 meV per Fe higher. The energy that is given for the best other order counts the lowest of the doubled cells too.", "The splittings leave out spin–orbit coupling, and are between each band and the same band of the other spin at its k-point. The largest splitting found in the top 1 eV of the filled states is 0.048 eV, between −0.06 and −0.01 eV from the valence top, at the zone-boundary point k = (0.5, 0.5, −0.5). Bands are paired in order of energy, which understates a splitting where they cross. Here k is in the reciprocal axes of the conventional cell.", "Its class and wave type belong to the distorted crystal, and can be others in space group Imma, with which the relaxation began.", "The remaining notes are on the crystal's structure and ground state.", "The crystal's structure is within 0.1 Å of space group Imma.", "The crystal's relaxation began in space group Imma with 26 atoms in the primitive cell, and didn't keep that symmetry.", "The magnetic order is undecided, since the lowest states are too close to rank with confidence."]}, "run_times": {"this_property": ["r²SCAN+U single point, 6 runs (spin-polarised): from 22 s (26 atoms, 128 k-points) to 2.4 min (52 atoms, 64 k-points) on 16 vCPUs (AMD EPYC), summing to 7.9 min."]}}